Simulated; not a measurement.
{"formula": "CaMnPtGe2", "space_group": "I-4m2", "property": "magnetic ground state among collinear orders", "method": {"name": "r²SCAN", "program": "dft", "known_error": "On metals of V to Ni other than oxides and halides in our tests, it told rightly whether a magnet has a net moment or is an antiferromagnet in 82 of 96, made strong magnets' net moments 14% too large on average, and gave moments to 13 of 22 that have no magnetic order. Its competing phases and elements may have used any of our builds. Put on one zero, their energies agreed within 0.13 meV per atom in nine of ten, but about one magnetic run in fifty ended in another state."}, "notes": ["The moments are spins alone, and a site's is that within a sphere whose radius is about 0.4 of its atom's shortest bond.", "The values with spin–orbit coupling rest on a further run, with no atom moved and the spins started along c. All the others leave it out.", "Plain r²SCAN's moments in the antiferromagnetic metals that we tested were about right where the measured ones are large, but 1 to 2 μB too high where those are about 2 μB or less. Plain r²SCAN also gives moments, small or large, to many metals that have no magnetic order."], "caution": "Some of these results are doubtful; see the notes after them.", "values": {"magnetic_order": "antiferromagnetic", "kind_of_order_is_decided_in_this_method": true, "net_moment_μB_per_formula_unit": 0.0, "site_moments_μB": {"Mn": [3.68, -3.68], "Ge": [0.08, -0.08, 0.0]}, "with_spin_orbit": {"sizes_of_spin_moments_μB": {"Mn": 3.68}}, "without_it_on_the_same_k_points": {"sizes_of_spin_moments_μB": {"Mn": 3.68}}, "list_of_orders": [{"order": "the ground state's order (spins opposed in half of the Mn–Mn pairs at 4.18 Å and half at 6.09 Å)", "energy_meV_per_magnetic_atom": -25}, {"order": "parallel spins", "energy_meV_per_magnetic_atom": 0}, {"order": "spins opposed in none of the Mn–Mn pairs at 4.18 Å and all at 6.09 Å", "energy_meV_per_magnetic_atom": 11.2}, {"order": "spins opposed in all of the Mn–Mn pairs at 4.18 Å and half at 6.09 Å", "energy_meV_per_magnetic_atom": 100}]}, "structure": {"cell": {"a": 4.117, "c": 10.857}, "sites": [["Ca", "2a", 0, 0, 0], ["Mn", "2c", 0, 0.5, 0.25], ["Pt", "2d", 0, 0.5, 0.75], ["Ge", "4e", 0, 0, 0.3855]], "relaxed_in": "r²SCAN", "starting_structure": "a calculated one from the Alexandria database"}, "ground_state": {"method": "r²SCAN", "program": "dft", "energy_above_hull_meV_per_atom": 0}, "notes_on_the_results": {"notes": ["By their coarse meshes of k-points, the list's energies can be several meV off.", "Spins are opposed in half of the Mn–Mn pairs at 4.12 Å and in all at 5.82 Å. The spins form alternating (101) layers, 3.8 Å apart.", "This is the lowest state found from four collinear starts. The list's distances and energies, per Mn, are from rougher runs with fewer k-points, on the structure relaxed from parallel spins. With the two compared states relaxed and with the full k-points, this state lies 56 meV per Mn below parallel spins.", "In its magnetic order, a distortion strains the crystal by up to 0.4%, which is averaged out in the structure that is given."]}}